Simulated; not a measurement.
{"material": "amorphous Ta₀.₉Al₀.₁O₂.₄ on Si", "family": "amorphous insulators on silicon, germanium and other cubic channels", "design": {"channel": "Si", "host": "Ta", "guest": "Al", "share": 0.1, "nitrogen": 0}, "what": "one cell of amorphous Ta₀.₉Al₀.₁O₂.₄", "formula": "Al3Ta27O72", "method": "Quenched from the melt with the learned potential PET-MAD, which also gave the vibrations, and relaxed with its cell in r²SCAN (our DFT code). The gap with vibrations is from one snapshot, so its difference from the gap at rest is noisy. A gap is at Γ. It passes over one filled level for every 20 anions, and up to as many empty ones that are spread over fewer than ten atoms. The optical permittivity is from r²SCAN in VASP.", "check_against_measurements": {"summary": "This method failed its check, against internal photoemission from one group on 12 channels and photoemission from seven groups on silicon. Between channels, a change in the insulator's conduction edge over the channel's valence edge was 0.68 eV off (root mean square), where 0.5 was allowed and predicting no change gives 0.70. A change of insulator was 0.69 eV off for electrons, against 0.64, and 0.87 for holes, against 0.92. Without silica, both were about twice as far off as predicting no change. Against internal photoemission, the conduction edges of insulators other than silica lay 0.5 eV too low on silicon, on average, and 0.5 eV too high on germanium. Barriers for holes were 0.7 eV too high on average, and Al₂O₃'s and HfO₂'s on silicon 0.9 to 2.3 eV too high. Nine of the alloy channels weren't compared, SiGe among them. The channel's gap, which the barrier for electrons subtracts, is unchecked, as are the density, the permittivity and the bonds.", "properties": {}}, "caveats": ["By our own rule, a cell is partly crystallised if its cations' strongest Bragg peak is over half a perfect crystal's. Glassy ones have 0.15 to 0.4 of it, and some lie between.", "The hybrid's gaps of these glasses can miss those of real films by about 2 eV either way. Silica's is 9.9 eV against a measured 8.9 (Afanas'ev and Stesmans, 2000)."], "quench_ps": 13.8, "partly_crystallised": false, "density_g_cm3": 6.702, "optical_permittivity_zz": 3.918, "gap_ev": {"r2scan": 4.165, "hse06": 5.235, "dielectric_dependent_pbe0": 6.053, "dielectric_dependent_pbe0_with_vibrations": 5.676}, "cations": {"Al": {"anions_around": 4.333, "median_bond_angstrom": 1.781}, "Ta": {"anions_around": 5.63, "median_bond_angstrom": 1.961}}, "largest_force_left_ev_angstrom": 0.027, "structure_from_learned_potential": {"lattice_angstrom": [[11.425, 0.0, 0.0], [0.0, 11.425, 0.0], [0.0, 0.0, 11.425]], "sites_fractional": [["O", 0.0531, 0.5545, 0.1778], ["Ta", 0.579, 0.4987, 0.4549], ["Ta", 0.2767, 0.9052, 0.7401], ["O", 0.1017, 0.2221, 0.2844], ["Ta", 0.3447, 0.0272, 0.9947], ["O", 0.9273, 0.0608, 0.1788], ["O", 0.5261, 0.6805, 0.9623], ["Ta", 0.6501, 0.0883, 0.1007], ["O", 0.36, 0.8687, 0.0254], ["O", 0.9353, 0.4587, 0.0024], ["Ta", 0.9334, 0.216, 0.2256], ["O", 0.2424, 0.5684, 0.6013], ["O", 0.6402, 0.6385, 0.3984], ["O", 0.0825, 0.0486, 0.4434], ["O", 0.9258, 0.8458, 0.7738], ["Ta", 0.0735, 0.558, 0.0136], ["O", 0.7532, 0.8681, 0.2976], ["O", 0.6067, 0.0313, 0.2469], ["Ta", 0.3301, 0.8794, 0.4571], ["O", 0.172, 0.4495, 0.9441], ["O", 0.3153, 0.2223, 0.2747], ["Ta", 0.6446, 0.9588, 0.4023], ["O", 0.5563, 0.7509, 0.2101], ["O", 0.8496, 0.255, 0.8826], ["O", 0.276, 0.9855, 0.5991], ["O", 0.3534, 0.7813, 0.6031], ["O", 0.0465, 0.26, 0.0863], ["O", 0.3547, 0.6403, 0.1204], ["O", 0.2894, 0.3626, 0.7097], ["O", 0.6908, 0.5479, 0.1751], ["Ta", 0.1974, 0.3158, 0.8342], ["O", 0.4502, 0.3545, 0.4462], ["Ta", 0.3134, 0.4046, 0.5368], ["O", 0.4541, 0.536, 0.3128], ["O", 0.7852, 0.6829, 0.6696], ["O", 0.2925, 0.0094, 0.3605], ["O", 0.2758, 0.2385, 0.9672], ["Ta", 0.3851, 0.6421, 0.6926], ["O", 0.4918, 0.9342, 0.4536], ["Ta", 0.8993, 0.8896, 0.1627], ["O", 0.2281, 0.0742, 0.1056], ["O", 0.0402, 0.3511, 0.7927], ["O", 0.5255, 0.3421, 0.1924], ["O", 0.7587, 0.9685, 0.068], ["O", 0.1678, 0.926, 0.87], ["Ta", 0.2033, 0.2407, 0.1261], ["Ta", 0.7075, 0.7046, 0.2461], ["O", 0.9921, 0.8641, 0.2922], ["O", 0.0809, 0.5953, 0.4203], ["Ta", 0.641, 0.6873, 0.8511], ["Ta", 0.0457, 0.8053, 0.8758], ["O", 0.7522, 0.9748, 0.7091], ["Ta", 0.7753, 0.9859, 0.8703], ["O", 0.706, 0.0885, 0.4726], ["O", 0.6937, 0.3754, 0.0187], ["Ta", 0.9699, 0.1949, 0.7818], ["O", 0.2745, 0.3957, 0.1498], ["O", 0.6994, 0.8461, 0.5189], ["Ta", 0.9615, 0.5257, 0.3279], ["O", 0.1792, 0.6982, 0.9735], ["O", 0.8318, 0.4259, 0.7405], ["O", 0.8982, 0.4635, 0.475], ["O", 0.16, 0.8218, 0.4749], ["O", 0.6688, 0.0963, 0.9202], ["Ta", 0.2037, 0.1426, 0.3994], ["Ta", 0.8119, 0.4124, 0.9127], ["O", 0.2518, 0.4368, 0.3911], ["O", 0.5498, 0.6638, 0.7159], ["Al", 0.0234, 0.8998, 0.4415], ["O", 0.8756, 0.3869, 0.2359], ["Ta", 0.8408, 0.5284, 0.6196], ["Ta", 0.8277, 0.8428, 0.62], ["O", 0.8949, 0.1932, 0.3793], ["Al", 0.8564, 0.1162, 0.5057], ["Ta", 0.1078, 0.675, 0.5667], ["Ta", 0.6903, 0.3869, 0.1923], ["O", 0.3478, 0.5835, 0.8417], ["O", 0.3601, 0.0264, 0.8301], ["O", 0.9265, 0.053, 0.8664], ["O", 0.9603, 0.7729, 0.5344], ["Ta", 0.3525, 0.7035, 0.9722], ["O", 0.1491, 0.7715, 0.7186], ["O", 0.8585, 0.6409, 0.3236], ["Ta", 0.3823, 0.3832, 0.2738], ["O", 0.9839, 0.6514, 0.9064], ["O", 0.6802, 0.4851, 0.5799], ["O", 0.0014, 0.5827, 0.649], ["O", 0.8154, 0.7468, 0.1247], ["Al", 0.4282, 0.6759, 0.2497], ["O", 0.3534, 0.7602, 0.3508], ["O", 0.6672, 0.3969, 0.3594], ["O", 0.7334, 0.5638, 0.8874], ["O", 0.9, 0.9685, 0.5202], ["O", 0.1359, 0.1623, 0.7943], ["O", 0.7476, 0.2118, 0.1627], ["O", 0.9905, 0.8665, 0.0245], ["O", 0.3781, 0.7907, 0.8111], ["O", 0.4464, 0.5217, 0.5785], ["O", 0.7125, 0.8289, 0.8859], ["O", 0.4837, 0.0876, 0.0545], ["O", 0.246, 0.2449, 0.5203], ["O", 0.9095, 0.1825, 0.6337]]}, "structure_after_r2scan": {"lattice_angstrom": [[11.492, -0.287, 0.247], [-0.287, 11.741, -0.305], [0.247, -0.305, 11.255]], "sites_fractional": [["O", 0.0471, 0.5645, 0.1728], ["Ta", 0.5779, 0.5039, 0.4559], ["Ta", 0.2862, 0.9042, 0.7418], ["O", 0.1027, 0.21, 0.2815], ["Ta", 0.3503, 0.0062, 0.0006], ["O", 0.9161, 0.0602, 0.1927], ["O", 0.5207, 0.6829, 0.946], ["Ta", 0.6503, 0.0749, 0.1126], ["O", 0.36, 0.8565, 0.0393], ["O", 0.9202, 0.4742, 0.9923], ["Ta", 0.9343, 0.215, 0.2322], ["O", 0.2381, 0.5786, 0.5957], ["O", 0.6397, 0.6395, 0.3997], ["O", 0.0904, 0.0445, 0.4427], ["O", 0.9326, 0.8594, 0.7798], ["Ta", 0.0627, 0.572, 0.0071], ["O", 0.7556, 0.8601, 0.3011], ["O", 0.6144, 0.0197, 0.262], ["Ta", 0.3333, 0.8862, 0.453], ["O", 0.1621, 0.4656, 0.9444], ["O", 0.3153, 0.2232, 0.2632], ["Ta", 0.6518, 0.9502, 0.4138], ["O", 0.5673, 0.7299, 0.2008], ["O", 0.8268, 0.2567, 0.8691], ["O", 0.284, 0.9854, 0.6055], ["O", 0.351, 0.7876, 0.5993], ["O", 0.044, 0.2589, 0.0902], ["O", 0.3524, 0.6345, 0.1162], ["O", 0.275, 0.376, 0.7041], ["O", 0.7068, 0.5366, 0.178], ["Ta", 0.1863, 0.327, 0.8347], ["O", 0.4444, 0.3608, 0.4399], ["Ta", 0.3059, 0.4098, 0.534], ["O", 0.4523, 0.5366, 0.3083], ["O", 0.784, 0.6879, 0.6779], ["O", 0.3058, 0.0132, 0.3612], ["O", 0.2652, 0.2649, 0.9608], ["Ta", 0.3807, 0.6526, 0.6865], ["O", 0.4969, 0.9339, 0.4661], ["Ta", 0.8964, 0.8903, 0.1708], ["O", 0.2323, 0.083, 0.0885], ["O", 0.0262, 0.3498, 0.8102], ["O", 0.5275, 0.3383, 0.1898], ["O", 0.7572, 0.957, 0.0764], ["O", 0.1841, 0.9264, 0.8847], ["Ta", 0.2026, 0.2439, 0.1208], ["Ta", 0.7135, 0.6924, 0.2423], ["O", 0.9958, 0.8675, 0.2898], ["O", 0.0797, 0.5966, 0.4145], ["Ta", 0.6445, 0.6788, 0.8348], ["Ta", 0.048, 0.8114, 0.8754], ["O", 0.76, 0.9682, 0.7211], ["Ta", 0.7845, 0.9715, 0.8856], ["O", 0.7153, 0.0802, 0.4838], ["O", 0.6901, 0.3704, 0.0169], ["Ta", 0.9628, 0.1923, 0.79], ["O", 0.275, 0.3953, 0.1535], ["O", 0.7005, 0.8414, 0.5274], ["Ta", 0.9564, 0.529, 0.3214], ["O", 0.1761, 0.7041, 0.9736], ["O", 0.8374, 0.4232, 0.7254], ["O", 0.8927, 0.4686, 0.4721], ["O", 0.1643, 0.8248, 0.4688], ["O", 0.6735, 0.0748, 0.9328], ["Ta", 0.2091, 0.141, 0.3903], ["Ta", 0.8036, 0.4125, 0.9003], ["O", 0.2453, 0.4325, 0.3905], ["O", 0.5457, 0.6744, 0.7042], ["Al", 0.0293, 0.8983, 0.4423], ["O", 0.8789, 0.3822, 0.2377], ["Ta", 0.8371, 0.5325, 0.6185], ["Ta", 0.829, 0.8442, 0.6232], ["O", 0.8997, 0.201, 0.3914], ["Al", 0.8662, 0.1093, 0.5071], ["Ta", 0.1097, 0.6811, 0.5601], ["Ta", 0.6935, 0.377, 0.1889], ["O", 0.3386, 0.586, 0.8307], ["O", 0.3821, 0.0172, 0.8369], ["O", 0.924, 0.0644, 0.8876], ["O", 0.9668, 0.7786, 0.5376], ["Ta", 0.3506, 0.6984, 0.971], ["O", 0.1483, 0.7815, 0.7178], ["O", 0.8601, 0.6424, 0.3284], ["Ta", 0.3848, 0.3834, 0.2709], ["O", 0.9802, 0.6641, 0.9002], ["O", 0.6734, 0.497, 0.5832], ["O", 0.9965, 0.5962, 0.6441], ["O", 0.8276, 0.7406, 0.1245], ["Al", 0.4304, 0.6693, 0.2446], ["O", 0.3641, 0.7664, 0.3439], ["O", 0.664, 0.4006, 0.3594], ["O", 0.709, 0.5441, 0.868], ["O", 0.9017, 0.9644, 0.5172], ["O", 0.13, 0.1738, 0.7899], ["O", 0.7451, 0.208, 0.1672], ["O", 0.9875, 0.879, 0.0246], ["O", 0.3747, 0.7887, 0.8108], ["O", 0.4388, 0.5268, 0.573], ["O", 0.7203, 0.8135, 0.8883], ["O", 0.4857, 0.0692, 0.0712], ["O", 0.2457, 0.2458, 0.5132], ["O", 0.9172, 0.1727, 0.638]]}, "run_times": ["r²SCAN and HSE06 on the channel's crystal in our DFT code (8 atoms): 26 s on 16 vCPUs (Intel Xeon).", "melt, quench and vibrations of the glass with PET-MAD, 6 runs (102 atoms): 797 to 1,451 s each on 4 vCPUs (AMD EPYC, Intel Xeon).", "r²SCAN relaxation of the glass in our DFT code, 6 runs (102 atoms): 92 to 294 s each on 16 vCPUs (AMD EPYC).", "levels of the glass in our DFT code, once with HSE06 and twice with dielectric-dependent PBE0, 6 runs (102 atoms): 207 to 438 s each on 16 vCPUs (AMD EPYC, Intel Xeon).", "melt and quench of the insulator on the channel with PET-MAD, 10 runs (213 atoms): 457 to 1,401 s each on 16 vCPUs (AMD EPYC, Intel Xeon).", "r²SCAN relaxation of the stack in our DFT code, 10 runs (213 atoms): 95 to 152 s each on 16 vCPUs (AMD EPYC, Intel Xeon)."]}